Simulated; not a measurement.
{"formula": "CdGeO3", "space_group": "R-3", "property": "band gap", "method": {"name": "HSE06, without phonons or spin–orbit coupling, but for the values that name the coupling", "program": "dft", "known_error": "In our tests on 31 oxides and halides of Zn, Cd, Ga, In, Ge, Sn or Sb, HSE06's gap was nearly always narrower than the measured one, by 0.55 eV on average."}, "notes": ["HSE06's band edges were sought on its k-mesh, at points where the ground state's bands lie at or near their edges, and where its own levels pointed to a narrower gap. So a place that symmetry doesn't fix is usually taken from those bands, and is only rough.", "Coordinates of k are in the reciprocal axes of the conventional cell.", "The remaining notes are on the crystal's structure and ground state.", "The measured crystal that matches it was made under high pressure, and may be only metastable at normal pressure.", "A real form can lie above another if it is made at high pressure or temperature. DFT can also misrank two forms, as r²SCAN puts rutile above anatase, and hcp Co above bcc."], "caution": "The crystal's structure or ground state is in some doubt; see the notes after the results.", "structure": {"cell": {"a": 5.111, "c": 15.016}, "sites": [["Cd", "6c", 0, 0, 0.1336], ["Ge", "6c", 0, 0, 0.3405], ["O", "18f", 0.0103, 0.3933, 0.929]], "relaxed_in": "r²SCAN", "starting_structure": "a measured one from the Crystallography Open Database"}, "values": {"band_gap_eV": 3.36, "gap_type": "indirect", "valence_top_at": "near k = (0.2, 0.42, 0.31)", "conduction_bottom_at": "Γ", "least_direct_gap_eV": 3.52, "least_direct_gap_at": "Γ", "band_gap_with_spin_orbit_eV": 3.36}, "ground_state": {"method": "r²SCAN", "program": "dft", "energy_above_hull_meV_per_atom": 12, "band_gap_eV": 2.31, "magnetic_order": "none"}, "notes_on_the_results": {"notes": ["Spin–orbit coupling doesn't change the gap in r²SCAN on this structure, and so is taken not to change HSE06's.", "The remaining notes are on the crystal's structure and ground state.", "Another structure of this formula, one from the Materials Project in space group I4_1/a, lies 7 meV per atom below the crystal."]}, "run_times": {"this_property": ["HSE06 single point with band energies (10 atoms, 98 k-points, bands at 4 k-points): 17 s on 16 vCPUs (AMD EPYC).", "r²SCAN+SOC single point with band energies (10 atoms, 98 k-points, with a search for the band edges over many further k-points): 9 s on 16 vCPUs (AMD EPYC).", "Together these used 6.9 vCPU-minutes.", "Of these, the runs added for a study of the band edges with spin–orbit coupling (methods run: r²SCAN+SOC) used 2.4 vCPU-minutes.", "A calculation may also rest on runs that weren't added for it."]}}